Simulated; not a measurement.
{"formula": "CaY2S4", "space_group": "Pnma", "property": "large polarons", "method": {"name": "r²SCAN, by Fröhlich's model and Feynman's solution of it, from the band masses, the Born charges and the vibrations at Γ", "program": "dft", "known_error": "In our tests on six simple semiconductors and halides, the electrons' coupling lay within 20% of the value that follows from measurements in five (listed by Devreese, arXiv:cond-mat/0004497) and was half of it in CuCl (whose measured phonon we took from memory), and holes, edges of d or f bands and compounds of Pb, Bi or Po weren't tested."}, "notes": ["Masses are in electron masses, at the polar phonons' energy from each band edge, and α is the Fröhlich coupling. The model leaves out short-range forces, which can trap a carrier whatever its α.", "The remaining notes are on the crystal's structure and ground state.", "The gap in r²SCAN is typically 20 to 30% too narrow, by our tests."], "caution": "The crystal's structure or ground state is in some doubt; see the notes after the results.", "values": {"electron_frohlich_coupling": 1.56, "electron_polaron_binding_meV": 64, "electron_polaron_mass_m_e": 0.7, "hole_frohlich_coupling": 2.1, "hole_polaron_binding_meV": 89, "hole_polaron_mass_m_e": 1.4, "mean_longitudinal_polar_phonon_meV": 41}, "structure": {"cell": {"a": 12.997, "b": 3.898, "c": 13.133}, "sites": [["Ca", "4c", 0.1298, 0.25, 0.0819], ["Y", "4c", 0.3541, 0.25, 0.2967], ["Y", "4c", 0.3917, 0.25, 0.9168], ["S", "4c", 0.0288, 0.25, 0.8824], ["S", "4c", 0.2442, 0.25, 0.4744], ["S", "4c", 0.2821, 0.25, 0.737], ["S", "4c", 0.4672, 0.25, 0.1173]], "relaxed_in": "r²SCAN", "starting_structure": "a calculated one from the Materials Project"}, "ground_state": {"method": "r²SCAN", "program": "dft", "energy_above_hull_meV_per_atom": 0, "magnetic_order": "none"}, "notes_on_the_results": {"notes": ["ε∞ is 5.54 and ε₀ is 14.7, and 1/ε∞ − 1/ε₀, as a mean over directions, is 0.113. The longitudinal polar modes that screen most lie between 37 and 44 meV.", "Electrons, at Γ: the conductivity mass is 0.51, and α uses ⟨√m⟩² = 0.56. Summed over the polar modes, α is 1.56, and with a mean phonon of 41 meV the length √(ħ/2mω) is 12.9 Å. The polaron is bound by 64.5 meV, and its mass is 0.70. With the band's anisotropy, the coupling adds to the polaron's mass, to first order, as α = 1.75 would in a round band. By direction and band, the masses run from about 0.29 to 1.3 or more, so one mass stands for them only roughly.", "Holes, at Γ: the conductivity mass is 0.79, and α uses ⟨√m⟩² = 1.1. Summed over the polar modes, α is 2.10, and with a mean phonon of 41 meV the length √(ħ/2mω) is 9.3 Å. The polaron is bound by 89.1 meV, and its mass is 1.4. With the band's anisotropy, the coupling adds to the polaron's mass, to first order, as α = 2.97 would in a round band. By direction and band, the masses run from about 0.30 to 3.6 or more, so one mass stands for them only roughly.", "Each band within 0.12 eV of an edge is calculated out to 0.4 Å⁻¹ from it, and interpolated smoothly between the calculated directions. The conductivity mass is from the carriers' mean squared speed in those bands, by Boltzmann's weights. Their kT is set to two fifths of the phonons' energy, so that a parabolic band's current would be carried at that energy.", "For the coupling and the range of masses, a band is taken as a parabola in each direction, which understates α and the polaron's mass where it flattens further out. Where it doesn't reach the phonons' energy, the parabola is fitted where it comes nearest to that, and is rough. In the coupling, a split-off band counts by its Boltzmann factor at 300 K, or is left out if it's over 0.04 eV away and flat in some direction. A polaron's mass is the conductivity mass times the factor that Feynman's whole solution gives for the ellipsoid that best fits its band.", "The remaining notes are on the crystal's structure and ground state.", "Learned potentials relaxed some other structures of this formula and put them higher, and DFT didn't calculate them, so one may still be lower."]}, "run_times": {"this_property": ["r²SCAN DFPT Γ-point phonons, permittivity and Born charges with their ground state (28 atoms, 24 k-points, further k-points of its own for the field's response): 3.6 min on 16 vCPUs (AMD EPYC).", "r²SCAN single point with band energies (28 atoms, 20 k-points, bands at 56 k-points): 20 s on 16 vCPUs (AMD EPYC).", "Together these used 63 vCPU-minutes."]}}